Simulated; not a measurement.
{"formula": "Sr2MnSn2O8", "space_group": "C2/m", "property": "infrared spectrum", "method": {"name": "r²SCAN+U (U = 1.7 eV on Mn), from the harmonic vibrations at Γ and the Born charges, with those charges from Berry phases, and with the electronic permittivity in HSE06", "program": "dft", "known_error": "In our tests of r²SCAN on 200 measured infrared and Raman lines of 41 crystals, half of the frequencies were within 1.6% and nine in ten within 7%, soft ones worst, but no intensity was compared with a measurement; none of those tests was on a magnet."}, "notes": ["In our tests HSE06's electronic permittivity was 5% below the measured one in MnO, and 7 to 25% below PBEsol+U's in four oxides.", "By symmetry, the optical modes are 10Ag + 8Bg, seen in Raman spectra alone; and 7Au + 11Bu, seen in infrared spectra alone.", "Only a few kinds of bond are examined in naming a mode's motion, so it may also stretch others.", "The magnetic order has less symmetry than the atoms, and the modes are averaged over its domains, so any splitting that it causes is left out.", "The lines are at their harmonic, transverse frequencies. Stability away from Γ wasn't calculated. Intensities are areas, averaged over directions and for a mole of the formula as it's written. A relative one has the largest as 100, and is null where symmetry forbids the line. Brackets give the direction of the field that is absorbed. Only the main shares of the kinetic energy are given.", "The values leave out spin–orbit coupling.", "The remaining notes are on the crystal's structure and ground state.", "In our tests on oxides, the gap in r²SCAN with a U missed measured ones by 0.5 eV on average, and was about as often too wide as too narrow.", "r²SCAN+U can choose the wrong magnetic order, or give one to a crystal that really has none."], "values": {"infrared_active_lines": 18, "strongest_line_cm-1": 441, "its_intensity_km_per_mol": 2561, "total_intensity_km_per_mol": 8729, "highest_polar_longitudinal_frequency_cm-1": 671, "lines": [{"frequency_cm-1": 113, "symmetry": "Bg", "relative_intensity": null, "raman_active": true, "kinetic_energy": "Sn 58%, Sr 33%"}, {"frequency_cm-1": 127, "symmetry": "Au (∥ b)", "relative_intensity": 0, "raman_active": false, "kinetic_energy": "Sr 59%, Sn 35%"}, {"frequency_cm-1": 133, "symmetry": "Ag", "relative_intensity": null, "raman_active": true, "kinetic_energy": "Sr 98%"}, {"frequency_cm-1": 140, "symmetry": "Bu (⊥ b)", "relative_intensity": 3, "raman_active": false, "kinetic_energy": "Sr 69%, Sn 20%"}, {"frequency_cm-1": 144, "symmetry": "Ag", "relative_intensity": null, "raman_active": true, "kinetic_energy": "Sr 94%"}, {"frequency_cm-1": 158, "symmetry": "Bg", "relative_intensity": null, "raman_active": true, "kinetic_energy": "Sn 81%"}, {"frequency_cm-1": 169, "symmetry": "Bu (⊥ b)", "relative_intensity": 7, "raman_active": false, "kinetic_energy": "Sr 40%, Sn 32%, O 21%"}, {"frequency_cm-1": 196, "symmetry": "Bg", "relative_intensity": null, "raman_active": true, "kinetic_energy": "Sr 47%, O 29%, Sn 24%"}, {"frequency_cm-1": 198, "symmetry": "Bu (⊥ b)", "relative_intensity": 14, "raman_active": false, "kinetic_energy": "Mn 40%, O 31%, Sr 24%"}, {"frequency_cm-1": 234, "symmetry": "Ag", "relative_intensity": null, "raman_active": true, "kinetic_energy": "O 94%"}, {"frequency_cm-1": 243, "symmetry": "Bg", "relative_intensity": null, "raman_active": true, "kinetic_energy": "O 73%, Sn 19%"}, {"frequency_cm-1": 244, "symmetry": "Au (∥ b)", "relative_intensity": 16, "raman_active": false, "kinetic_energy": "Mn 43%, O 32%"}, {"frequency_cm-1": 279, "symmetry": "Bu (⊥ b)", "relative_intensity": 17, "raman_active": false, "kinetic_energy": "O 77%"}, {"frequency_cm-1": 283, "symmetry": "Ag", "relative_intensity": null, "raman_active": true, "kinetic_energy": "Sn 83%"}, {"frequency_cm-1": 313, "symmetry": "Bu (⊥ b)", "relative_intensity": 25, "raman_active": false, "kinetic_energy": "O 58%, Mn 22%, Sn 19%"}, {"frequency_cm-1": 336, "symmetry": "Au (∥ b)", "relative_intensity": 0, "raman_active": false, "kinetic_energy": "O 94%"}, {"frequency_cm-1": 346, "symmetry": "Bg", "relative_intensity": null, "raman_active": true, "kinetic_energy": "O 96%", "motion": "stretches Sn–O"}, {"frequency_cm-1": 380, "symmetry": "Bu (⊥ b)", "relative_intensity": 18, "raman_active": false, "kinetic_energy": "O 93%", "motion": "stretches Sn–O"}, {"frequency_cm-1": 388, "symmetry": "Ag", "relative_intensity": null, "raman_active": true, "kinetic_energy": "O 98%"}, {"frequency_cm-1": 423, "symmetry": "Ag", "relative_intensity": null, "raman_active": true, "kinetic_energy": "O 100%", "motion": "stretches Sn–O"}, {"frequency_cm-1": 424, "symmetry": "Bu (⊥ b)", "relative_intensity": 24, "raman_active": false, "kinetic_energy": "Mn 63%, O 32%"}, {"frequency_cm-1": 430, "symmetry": "Au (∥ b)", "relative_intensity": 1, "raman_active": false, "kinetic_energy": "O 96%", "motion": "stretches Sn–O"}, {"frequency_cm-1": 441, "symmetry": "Au (∥ b)", "relative_intensity": 100, "raman_active": false, "kinetic_energy": "O 71%, Mn 20%", "motion": "stretches Sn–O"}, {"frequency_cm-1": 459, "symmetry": "Bg", "relative_intensity": null, "raman_active": true, "kinetic_energy": "O 96%", "motion": "stretches Sn–O"}, {"frequency_cm-1": 501, "symmetry": "Ag", "relative_intensity": null, "raman_active": true, "kinetic_energy": "O 98%", "motion": "stretches Mn–O"}, {"frequency_cm-1": 503, "symmetry": "Bu (⊥ b)", "relative_intensity": 17, "raman_active": false, "kinetic_energy": "O 90%", "motion": "stretches Sn–O"}, {"frequency_cm-1": 518, "symmetry": "Bg", "relative_intensity": null, "raman_active": true, "kinetic_energy": "O 96%", "motion": "stretches Sn–O and Mn–O"}, {"frequency_cm-1": 527, "symmetry": "Bu (⊥ b)", "relative_intensity": 33, "raman_active": false, "kinetic_energy": "O 89%", "motion": "stretches Mn–O"}, {"frequency_cm-1": 537, "symmetry": "Au (∥ b)", "relative_intensity": 9, "raman_active": false, "kinetic_energy": "O 89%"}, {"frequency_cm-1": 547, "symmetry": "Bu (⊥ b)", "relative_intensity": 45, "raman_active": false, "kinetic_energy": "O 66%, Mn 28%", "motion": "stretches Mn–O"}, {"frequency_cm-1": 560, "symmetry": "Ag", "relative_intensity": null, "raman_active": true, "kinetic_energy": "O 97%", "motion": "stretches Sn–O"}, {"frequency_cm-1": 563, "symmetry": "Bg", "relative_intensity": null, "raman_active": true, "kinetic_energy": "O 93%", "motion": "stretches Sn–O"}, {"frequency_cm-1": 581, "symmetry": "Au (∥ b)", "relative_intensity": 0, "raman_active": false, "kinetic_energy": "O 91%", "motion": "stretches Sn–O"}, {"frequency_cm-1": 594, "symmetry": "Bu (⊥ b)", "relative_intensity": 10, "raman_active": false, "kinetic_energy": "O 93%", "motion": "stretches Sn–O"}, {"frequency_cm-1": 608, "symmetry": "Ag", "relative_intensity": null, "raman_active": true, "kinetic_energy": "O 99%", "motion": "stretches Sn–O"}, {"frequency_cm-1": 628, "symmetry": "Ag", "relative_intensity": null, "raman_active": true, "kinetic_energy": "O 99%", "motion": "stretches Mn–O"}]}, "structure": {"cell": {"a": 11.774, "b": 6.432, "c": 5.103, "beta": 109.74}, "sites": [["Sr", "4i", 0.2796, 0, 0.8483], ["Mn", "2a", 0, 0, 0], ["Sn", "4h", 0, 0.2589, 0.5], ["O", "4i", 0.094, 0, 0.3918], ["O", "4i", 0.3873, 0, 0.5127], ["O", "8j", 0.0976, 0.2068, 0.9085]], "relaxed_in": "r²SCAN+U (U = 1.7 eV on Mn)", "starting_structure": "a calculated one from the Open Quantum Materials Database"}, "ground_state": {"method": "r²SCAN+U", "program": "dft", "energy_above_hull_meV_per_atom": 26, "magnetic_order": "antiferromagnetic"}, "notes_on_the_results": {"notes": ["The Born charges, as means over directions and each element's atoms, are 2.62 for Sr, 3.63 for Mn, 3.72 for Sn and −2.04 for O. A line's dipole needn't follow from the mean Born charges, since their principal values run from 2.30 to 5.06 for Mn, from 2.22 to 4.67 for Sn and from −3.05 to −1.30 for O."]}, "run_times": {"this_property": ["r²SCAN+U finite-difference Γ-point phonons with their ground state (26 atoms, 48 k-points, spin-polarised): 19 min on 16 vCPUs (Intel Xeon).", "r²SCAN+U single point with Berry-phase polarisation, 40 runs (26 atoms, 80 k-points, spin-polarised): 23 s to 2.4 min each on 16 vCPUs (Intel Xeon), summing to 42 min.", "HSE06 single point (26 atoms, 12 k-points, spin-polarised): 52 s on 16 vCPUs (Intel Xeon).", "HSE06 DFPT permittivity and Born charges with their ground state (26 atoms, 12 k-points, further k-points of its own for the field's response, spin-polarised): 9.3 min on 32 vCPUs (Intel Xeon).", "Together these used 21 vCPU-hours."]}}